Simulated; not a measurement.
{"formula": "MnIr3", "space_group": "C2/m", "property": "magnetic ground state among collinear orders", "method": {"name": "r²SCAN", "program": "dft", "known_error": "On metals of V to Ni other than oxides and halides in our tests, it told rightly whether a magnet has a net moment or is an antiferromagnet in 82 of 96, made strong magnets' net moments 14% too large on average, and gave moments to 13 of 22 that have no magnetic order. Its competing phases and elements may have used any of our builds. Put on one zero, their energies agreed within 0.13 meV per atom in nine of ten, but about one magnetic run in fifty ended in another state."}, "notes": ["The moments are spins alone, and a site's is that within a sphere whose radius is about 0.4 of its atom's shortest bond.", "A label such as Ir2 counts that element's sites, in the structure's order.", "The values with spin–orbit coupling rest on a further run, with no atom moved and the spins started along c. All the others leave it out.", "Plain r²SCAN's moments in the antiferromagnetic metals that we tested were about right where the measured ones are large, but 1 to 2 μB too high where those are about 2 μB or less. Plain r²SCAN also gives moments, small or large, to many metals that have no magnetic order."], "caution": "Some of these results are doubtful; see the notes after them.", "structure": {"cell": {"a": 8.96, "b": 2.727, "c": 4.669, "beta": 100.55}, "sites": [["Mn", "2a", 0, 0, 0], ["Ir", "2d", 0, 0.5, 0.5], ["Ir", "4i", 0.2504, 0, 0.7487]], "relaxed_in": "r²SCAN", "starting_structure": "a calculated one from the Alexandria database"}, "values": {"magnetic_order": "antiferromagnetic", "kind_of_order_is_decided_in_this_method": true, "net_moment_μB_per_formula_unit": 0.0, "site_moments_μB": {"Mn": [3.6, -3.6], "Ir2": [0.09, -0.09, 0.0]}, "with_spin_orbit": {"sizes_of_spin_moments_μB": {"Mn": 3.59}}, "without_it_on_the_same_k_points": {"sizes_of_spin_moments_μB": {"Mn": 3.6}}, "list_of_orders": [{"order": "spins opposed in all of the Mn–Mn pairs at 2.74 Å and 1/3 at 4.67 Å", "energy_meV_per_magnetic_atom": -125}, {"order": "the ground state's order (spins opposed in half of the Mn–Mn pairs at 2.74 Å and half at 4.67 Å)", "energy_meV_per_magnetic_atom": -125}, {"order": "spins opposed in all of the Mn–Mn pairs at 2.74 Å and half at 4.67 Å", "energy_meV_per_magnetic_atom": -116}, {"order": "spins opposed in half of the Mn–Mn pairs at 2.74 Å and 1/3 at 4.67 Å", "energy_meV_per_magnetic_atom": -110}, {"order": "parallel spins", "energy_meV_per_magnetic_atom": 0}]}, "ground_state": {"method": "r²SCAN", "program": "dft", "energy_above_hull_meV_per_atom": 28}, "notes_on_the_results": {"notes": ["By their coarse meshes of k-points, the list's energies can be several meV off.", "Another structure of this formula, one built by analogy with a form of FeIr₃, in space group I4/mmm, lies 12 meV per atom below the crystal.", "Spins are opposed in half of the Mn–Mn pairs at 2.73 Å.", "This is the lowest state found from 12 collinear starts. The list's distances and energies, per Mn, are from rougher runs with fewer k-points, on the structure relaxed from parallel spins. With the two compared states relaxed and with the full k-points, this state lies 129 meV per Mn below parallel spins. The order that is lowest in the list ends 1.1 meV per Mn above this one. The list leaves out further states, from −109 up.", "By our own fit to the orders' energies, the Mn–Mn pairs at 2.74 Å favour opposed spins, yet this order has half of them parallel. So a non-collinear order, which this search leaves out, may be lower.", "In its magnetic order, a distortion shifts atoms by up to 0.02 Å, which is averaged out in the structure that is given."]}}